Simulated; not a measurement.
{"formula": "TiNbPdZn", "space_group": "P4mm", "property": "optical response and colour of a metal", "method": {"name": "r²SCAN", "program": "dft", "known_error": "In our tests on 21 metals, its reflectance near 633 nm missed the measured one by 4 percentage points in the median, but by 19 to 28 in copper, TiN and AuAl₂, and in an earlier test by 38 in VN."}, "notes": ["The spectrum is that of independent particles, without local fields or spin–orbit coupling. The free electrons' damping isn't calculated, but taken as 0.1 eV. The transitions between bands are smeared by 0.1 eV, and their lifetimes, which would smooth peaks and dips, are left out.", "A reflectance is a flat surface's at normal incidence, and the colour is that of its mirror reflection in daylight. They and ε are means over polarisations. The film is free-standing and has that mean ε, and the sunlight is AM1.5G. The sphere is far smaller than the wavelength, and a value for a range is a mean over photon energy.", "These are the figures of the magnetic order that is given, and can change much with that order. The plasma energy and colour can be far off if the moments are false.", "The lowest plasmon is taken as the first energy at which ε₁ rises through zero with an ε₂ under 2, or under 5 if that zero is sharp. The strongest peak of energy loss can lie far higher. Over 8 eV ε₁ often grazes zero, so the plasmon can be many eV wide, and another zero could have counted. Its energy hasn't been tested against measurement."], "caution": "The crystal's structure or ground state is in some doubt; see the notes after the results.", "structure": {"cell": {"a": 2.821, "c": 7.947}, "sites": [["Ti", "1a", 0, 0, 0], ["Nb", "1b", 0.5, 0.5, 0.2797], ["Pd", "1b", 0.5, 0.5, 0.7602], ["Zn", "1a", 0, 0, 0.5404]], "relaxed_in": "r²SCAN", "starting_structure": "a calculated one from the Alexandria database"}, "values": {"unscreened_plasma_energy_of_free_electrons_eV": 3.95, "least_unscreened_plasma_energy_over_polarisations_eV": 3.63, "polarisation_of_plasmon_and_onset": "across c", "lowest_plasmon_eV": 13.96, "interband_onset_eV": null, "reflectance_percent": {"450 nm": 54, "550 nm": 57, "633 nm": 63, "650 nm": 64}, "permittivity_at_633_nm": {"ε1": -7.5, "ε2": 23}, "interband_ε2": {"0.5 eV": 68, "0.75 eV": 58, "1 eV": 52, "1.25 eV": 42, "1.5 eV": 37, "2 eV": 22, "3 eV": 16, "5 eV": 9.0}, "plasmonic_quality_−ε1/ε2_at_633_nm": 0.33, "colour_CIELAB": {"L*": 81, "a*": 1, "b*": 4, "C*": 4}, "sunlight_absorbed_by_an_opaque_piece_percent": 37, "daylight_through_a_10_nm_film_percent": 21, "width_of_hyperbolic_range_eV": 0.0, "absorption_of_a_small_sphere_in_water_um2_per_um3": {"400 to 700 nm": 14, "700 to 1350 nm": 3.7}, "mean_interband_ε2_from_800_to_2500_nm": 50}, "ground_state": {"method": "r²SCAN", "program": "dft", "energy_above_hull_meV_per_atom": 81, "magnetic_order": "ferromagnetic", "kind_of_order_is_decided_in_this_method": false}, "notes_on_the_results": {"notes": ["The free electrons' plasma energy is 3.95 eV (4.1 across c and 3.6 along c). The plasmon is given for light polarised across c, where the crystal conducts best. That polarisation's ε₁ first rises through zero at 0.67 eV, but with an ε₂ of 60 that is too damped to count as a plasmon. The lowest zero that is sharp, or has little loss, is the plasmon at 13.96 eV.", "Up to 8 eV, the mean ε₂ of the transitions between bands has a local peak of 17 at 3.9 eV. For light polarised across c, the ε₂ of the transitions between bands is already over 1 at 0.3 eV, the lowest energy that is looked at, so no onset is given. A clear window, in which it stays under 1 just above the plasmon, is looked for only where the plasmon lies under 5 eV.", "At 633 nm, by axis, ε is −1.7 + 24i across c and −19 + 22i along c. Depending on the polarisation, it reflects 58% across c and 74% along c, a contrast of 17 points by the unrounded values.", "The absorption of a small sphere of it in water has no strong, clear peak between 0.5 and 5 eV, but rises to 57 μm² per μm³ by 5 eV. The sphere's plasmon needs ε₁ near −3.5 and a small ε₂.", "From 0.87 eV to 1.52 eV, ε₁ is negative for one polarisation and positive for another, and that is the widest of several such stretches. But to count as hyperbolic it has to be larger in size than ε₂ in both, and no such range is 0.05 eV wide. Within that stretch it comes nearest at 0.98 eV, where ε is −5.8 + 55i across c and 5.7 + 55i along c.", "The remaining notes are on the crystal's structure and ground state.", "The magnetic order is undecided, since the lowest states are too close to rank with confidence. DFT often gives a metal weak moments that the real one lacks, so this one's may not be real."]}, "run_times": {"this_property": ["r²SCAN single point with independent-particle optics (4 atoms, 3,456 k-points, 64 bands, k·p interpolation between the k-points, spin-polarised): 3.1 min on 4 vCPUs (AMD EPYC)."]}}